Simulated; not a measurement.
{"formula": "Na3HF2", "space_group": "Immm", "property": "band gap", "method": {"name": "HSE06, without phonons or spin–orbit coupling, but for the values that name the coupling", "program": "dft"}, "notes": ["Coordinates of k are in the reciprocal axes of the conventional cell."], "values": {"band_gap_eV": 5.86, "gap_type": "indirect", "valence_top_at": "zone-boundary point k = (0.5, 0.5, 0.5)", "conduction_bottom_at": "zone-boundary point k = (0, 0, 1)", "least_direct_gap_eV": 6.85, "least_direct_gap_at": "zone-boundary point k = (0.5, 0, 0.5)", "band_gap_with_spin_orbit_eV": 5.86}, "structure": {"cell": {"a": 3.29, "b": 4.642, "c": 9.873}, "sites": [["Na", "2a", 0, 0, 0], ["Na", "4i", 0, 0, 0.3292], ["H", "2d", 0.5, 0, 0.5], ["F", "4j", 0.5, 0, 0.1668]], "relaxed_in": "r²SCAN", "starting_structure": "a calculated one from the Alexandria database"}, "ground_state": {"method": "r²SCAN", "program": "dft", "energy_above_hull_meV_per_atom": 6, "band_gap_eV": 5.15, "magnetic_order": "none"}, "notes_on_the_results": {"notes": ["Spin–orbit coupling doesn't change the gap in r²SCAN on this structure, and so is taken not to change HSE06's."], "on_the_method": {"known_error": "In our tests on ten ionic halides to which it gave 4 to 6 eV, HSE06 was 1.1 to 2.6 eV narrower than the measured band gap."}}, "run_times": {"this_property": ["HSE06 single point with band energies (6 atoms, 72 k-points, bands at 2 k-points): 11 s on 16 vCPUs (Intel Xeon).", "r²SCAN+SOC single point with band energies (6 atoms, 128 k-points, with a search for the band edges over many further k-points): 3 s on 16 vCPUs (AMD EPYC).", "Together these used 3.7 vCPU-minutes.", "Of these, the runs added for a study of the band edges with spin–orbit coupling (methods run: r²SCAN+SOC) used 48 vCPU-seconds.", "A calculation may also rest on runs that weren't added for it."]}}